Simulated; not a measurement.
{"formula": "Rb2PaNp3O12", "space_group": "P-1", "property": "Bader charges", "method": {"name": "r²SCAN+U (U = 1 eV on Np), with Bader's analysis of the density", "program": "our DFT code", "known_error": "In our tests on over 100 crystals, our DFT code's and VASP's mean charges of an element differed by 0.01 e in the median, and by about 0.3 e at most, in perchlorates, where our DFT code's match a calculation with all the electrons."}, "notes": ["Sites are numbered by element in the order of the structure's list, and are given only where an element's atoms differ by 0.05 e or more.", "A Bader charge is not an oxidation state: in a salt it's usually smaller, and in an alloy it also counts how the atoms share the space.", "Our own script averages the atoms' charges, and gives any maximum of the density on a bond between two like atoms of a non-metal or metalloid to those atoms.", "The values leave out spin–orbit coupling.", "The remaining notes are on the crystal's structure and ground state.", "The crystal's structure is within 0.1 Å of space group C2/m.", "Few compounds of Pa have been made, so a missing competing phase is likelier than usual.", "The ground state's moments on neptunium are the spins alone, without the orbital moments that spin–orbit coupling brings. The real moments on neptunium, and their order, may be quite different, or they may vanish.", "With spin–orbit coupling a gap in r²SCAN+U is usually too narrow, so it needn't be nearer the real one than the gap without.", "r²SCAN+U can choose the wrong magnetic order, or give one to a crystal that really has none.", "With a U, an order of the f orbitals can distort a crystal far more than it really does."], "caution": "The crystal's structure or ground state is in some doubt; see the notes after the results.", "values": {"mean_charges_e": {"Rb": 0.92, "Pa": 2.99, "Np": 2.83, "O": -1.11}, "charges_of_unlike_sites_e": {"Np1": 2.87, "Np2": 2.75, "Np3": 2.87, "O1": -1.08, "O2": -1.16, "O3": -1.16, "O4": -1.07, "O5": -1.07, "O6": -1.11}, "mean_basin_volumes_Å3": {"Rb": 31.1, "Pa": 16.1, "Np": 14.7, "O": 17.5}}, "structure": {"cell": {"a": 7.905, "b": 7.934, "c": 7.937, "alpha": 119.85, "beta": 119.65, "gamma": 90.18}, "sites": [["Rb", "2i", 0.3209, 0.6524, 0.3055], ["Pa", "1a", 0, 0, 0], ["Np", "1b", 0, 0, 0.5], ["Np", "1d", 0.5, 0, 0], ["Np", "1g", 0, 0.5, 0.5], ["O", "2i", 0.0486, 0.3105, 0.6215], ["O", "2i", 0.063, 0.3141, 0.2447], ["O", "2i", 0.0674, 0.9333, 0.2488], ["O", "2i", 0.2935, 0.0624, 0.7311], ["O", "2i", 0.2929, 0.6669, 0.7267], ["O", "2i", 0.3445, 0.0727, 0.1404]], "relaxed_in": "r²SCAN+U (U = 1 eV on Np)", "starting_structure": "a calculated one from the Alexandria database"}, "ground_state": {"method": "r²SCAN+U", "program": "our DFT code", "energy_above_hull_meV_per_atom": 62, "magnetic_order": "ferrimagnetic", "kind_of_order_is_decided_in_this_method": false}, "notes_on_the_results": {"notes": ["The basins leave out 6% of the cell, where the density is under 0.001 electrons per bohr³.", "The remaining notes are on the crystal's structure and ground state.", "The crystal's relaxation moved far from the starting structure.", "The crystal's relaxation began in space group R-3m with 18 atoms in the primitive cell, and didn't keep that symmetry.", "The magnetic order is undecided, since the lowest states are too close to rank with confidence."]}, "run_times": {"this_property": ["Our DFT code, r²SCAN+U single point with Bader charges (18 atoms, 144 k-points, spin-polarised): 2.8 min on 16 vCPUs (Intel Xeon)."]}}